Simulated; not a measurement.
{"formula": "GeS2", "space_group": "I4_1/acd", "property": "lattice thermal conductivity", "of": {"temperature_K": 600}, "method": {"name": "the phonons' Boltzmann equation with three-phonon, four-phonon and isotope scattering, and wave-like tunnelling between branches, on forces from r²SCAN+rVV10", "program": "The DFT code, phono3py 4.13 and FourPhonon 1.3, with our own scripts for the force constants", "known_error": "In our test of r²SCAN near 300 K on 44 crystals that are bonded in three dimensions, it lay typically 13% above single crystals' measured values and 50% above polycrystals', and one in ten was off by a factor of 2."}, "notes": ["The conductivity is a mean over directions, for the perfect lattice as it is at 0 K, whether or not that survives to this temperature.", "The force constants were fitted to the forces in 30 randomly displaced supercells, with Born charges found by perturbation theory with r²SCAN.", "The strongest bonds set the cubic forces' share, which says little of a loosely held atom.", "The carriers' medians are weighted by the heat that each mode carries, and that of the free path needn't be the product of the other two. These medians follow whichever modes still carry the heat, so more scattering can raise them.", "Branches are counted from the lowest at each wavevector.", "The phonons' mesh has 150 wavevectors, and a listed mode's share of the heat is that of all its equivalent wavevectors together. The modes nearest Γ also stand for the longer waves that the mesh misses, so their shares, and those of the lowest frequencies, depend on the mesh. The four-phonon rates are sampled at random, so the lifetime and share of a mode that is scattered mostly that way can be far off.", "Tunnelling between branches is in the conductivity, and is left out of the shares of the heat and of the medians.", "An element's sites are numbered in the order in which the structure lists them.", "Wavevectors q are in the reciprocal axes of the conventional cell.", "The remaining notes are on the crystal's structure and ground state.", "The gap in r²SCAN+rVV10 is typically 20 to 30% too narrow, by our tests."], "values": {"conductivity_W_per_m_K": 1.0, "conductivity_by_axis_W_per_m_K": {"a": 0.93, "b": 0.93, "c": 1.2}, "isotopically_pure_conductivity_W_per_m_K": 1.0, "conductivity_in_100_nm_grains_W_per_m_K": 0.87, "conductivity_by_axis_within_one_100_nm_grain_W_per_m_K": {"a": 0.81, "b": 0.81, "c": 0.98}, "frequency_below_which_heat_is_carried_in_100_nm_grains_cm-1": {"50%": 36, "90%": 110}, "percent_of_heat_by_the_lowest_three_branches_in_100_nm_grains": 56, "lattice_thermal_diffusivity_mm2_per_s": 0.61, "isochoric_heat_capacity_MJ_per_m3_K": 1.67, "heat_carriers": {"median_free_path_nm": 16, "median_speed_km_per_s": 2.1, "median_lifetime_ps": 7.1, "percent_of_heat_capacity_that_carries_half_the_heat": 0.77}, "frequency_below_which_heat_is_carried_cm-1": {"50%": 32, "90%": 81}, "percent_of_heat_by_frequency_cm-1": {"0 to 20": 21, "20 to 40": 42, "40 to 60": 20, "60 to 80": 7, "80 to 100": 1, "100 to 120": 2, "120 to 140": 1, "140 to 160": 2, "over 160": 4}, "percent_of_heat_by_branch": {"1": 26, "2": 18, "3": 19, "4": 4, "5": 6, "6": 5, "7 to 144": 22}, "modes_that_carry_the_most_heat": [{"branch": 3, "at": "q = (0, 0, 1/3)", "equivalent_wavevectors": 2, "frequency_cm-1": 20, "speed_km_per_s": 3.4, "lifetime_ps": 35, "percent_of_heat": 4.4}, {"branch": 3, "at": "q = (1/5, 0, 0)", "equivalent_wavevectors": 4, "frequency_cm-1": 20, "speed_km_per_s": 3.3, "lifetime_ps": 14, "percent_of_heat": 3.5}, {"branch": 1, "at": "q = (1/5, 0, 1/3)", "equivalent_wavevectors": 8, "frequency_cm-1": 14, "speed_km_per_s": 1.6, "lifetime_ps": 33, "percent_of_heat": 3.2}, {"branch": 2, "at": "q = (1/5, 0, 1/3)", "equivalent_wavevectors": 8, "frequency_cm-1": 19, "speed_km_per_s": 2.4, "lifetime_ps": 14, "percent_of_heat": 3.2}, {"branch": 3, "at": "q = (1/5, 0, 1/3)", "equivalent_wavevectors": 8, "frequency_cm-1": 32, "speed_km_per_s": 3.3, "lifetime_ps": 6.9, "percent_of_heat": 2.9}, {"branch": 1, "at": "q = (1/5, 0, 0)", "equivalent_wavevectors": 4, "frequency_cm-1": 10, "speed_km_per_s": 1.7, "lifetime_ps": 44, "percent_of_heat": 2.8}, {"branch": 2, "at": "q = (1/5, 0, 0)", "equivalent_wavevectors": 4, "frequency_cm-1": 17, "speed_km_per_s": 2.6, "lifetime_ps": 17, "percent_of_heat": 2.7}, {"branch": 1, "at": "q = (1/5, 1/5, 2/3)", "equivalent_wavevectors": 8, "frequency_cm-1": 23, "speed_km_per_s": 2.5, "lifetime_ps": 15, "percent_of_heat": 2.7}], "heat_capacity_weighted_anharmonic_linewidth_percent_of_frequency": 2.2, "that_linewidth_without_four_phonon_scattering_percent": 1.0, "cubic_forces_at_classical_thermal_displacements_percent_of_harmonic": 22, "four_phonon_percent_of_heat_carrying_phonons_scattering": 17, "tunnelling_percent_of_conductivity": 24}, "structure": {"origin_choice": 2, "cell": {"a": 11.046, "c": 18.837}, "sites": [["Ge", "32g", 0.0943, 0.1247, 0.3109], ["S", "16d", 0, 0.25, 0.0137], ["S", "16e", 0.2125, 0, 0.25], ["S", "32g", 0.0307, 0.0136, 0.8759]], "relaxed_in": "r²SCAN+rVV10", "starting_structure": "a calculated one from the Materials Project"}, "ground_state": {"method": "r²SCAN+rVV10", "program": "dft", "energy_above_hull_meV_per_atom": 0, "magnetic_order": "none"}, "notes_on_the_results": {"notes": ["The conductivity would be 19% higher without four-phonon scattering, and 2% higher in the relaxation-time approximation.", "Our own correction for the longest sound waves, which phono3py's mesh samples poorly, gives 10% of the conductivity.", "The grains' walls are taken to scatter every phonon. The conductivity in grains includes 0.24 W/(m K) of tunnelling, which was calculated again with the walls' scattering added to the modes' widths. The values by axis within one grain include tunnelling.", "Tunnelling isn't calculated again for the mean values without four-phonon scattering and with one isotope of each element, but is held at 0.24 W/(m K).", "By the fitted force constants, the lowest optical mode at Γ is 39 cm⁻¹, with 53% of its kinetic energy on S (21% on S3 and 21% on S1) and 47% on Ge; and the lowest mode of the waves that double the cell, at q = (1/2, 1/2, 0), is 28 cm⁻¹, with 54% of its kinetic energy on Ge and 46% on S (24% on S3 and 13% on S1). Under 40 cm⁻¹ the fit can be off by tens of cm⁻¹, and can hide a weak instability. A mode can be low because its atoms are heavy, so these shares needn't show which atom is held most loosely.", "A separate calculation of its harmonic spectrum, by frozen waves, found no imaginary mode at its own wavevectors."]}, "run_times": {"this_property": ["Drawing of randomly displaced supercells: 3 s on 4 vCPUs (Intel Xeon).", "r²SCAN+rVV10 single point, 34 runs: from 18 s (192 atoms, 1 k-point) to 1.9 min (240 atoms, 4 k-points) on 16 vCPUs, summing to 26 min.", "r²SCAN DFPT permittivity and Born charges with their ground state (48 atoms, 16 k-points, further k-points of its own for the field's response): 49 s on 16 vCPUs (AMD EPYC).", "phono3py and FourPhonon, phonon Boltzmann transport with three-phonon scattering and randomly sampled four-phonon processes, after a fit of force constants to given forces (48 atoms, 150 three-phonon q-points): 8.2 min on 16 vCPUs (Intel Xeon).", "Together these used 9.4 vCPU-hours."]}}